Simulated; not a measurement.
{"formula": "CdIrTeO6", "space_group": "P-31c", "property": "a calculation that gave no result", "of": {"calculation": "magnetocrystalline anisotropy", "settings": {"functional": "r2SCAN", "self-consistent": false}}, "method": {"name": "magnetocrystalline anisotropy, for the crystal as relaxed in r²SCAN", "program": "dft"}, "notes": ["The remaining notes are on the crystal's structure and ground state.", "The magnetic orders were compared without spin–orbit coupling, which is strong on Ir, and can change which is lowest.", "r²SCAN can choose the wrong magnetic order, or give one to a crystal that really has none."], "caution": "The crystal's structure or ground state is in some doubt; see the notes after the results.", "structure": {"cell": {"a": 5.231, "c": 9.546}, "sites": [["Cd", "2b", 0, 0, 0], ["Ir", "2c", "1/3", "2/3", 0.25], ["Te", "2d", "2/3", "1/3", 0.25], ["O", "12i", 0.0057, 0.3658, 0.6395]], "relaxed_in": "r²SCAN", "starting_structure": "a calculated one from the Alexandria database"}, "ground_state": {"method": "r²SCAN", "program": "dft", "energy_above_hull_meV_per_atom": 37, "magnetic_order": "ferromagnetic"}, "notes_on_the_results": {"notes": ["The anisotropy is not settled, since second variation couldn't be solved, and self-consistent runs alone aren't made for an order of so low a symmetry. The finest k-mesh has 75 points, with a smearing of 0.05 eV.", "The remaining notes are on the crystal's structure and ground state.", "A distortion to a lower symmetry strains the crystal by up to 1.0% and shifts atoms by up to 0.05 Å, which is averaged out in the structure that is given.", "Without a U, the gap in r²SCAN of a compound with moments on an open d shell can be several times too narrow."]}, "run_times": {"this_calculation": ["r²SCAN single point with force-theorem magnetic anisotropy, stopped by an error (18 atoms, 75 k-points, spin-polarised): 33 s on 16 vCPUs (Intel Xeon).", "r²SCAN single point (18 atoms, 75 k-points, spin-polarised): 16 s on 16 vCPUs (Intel Xeon).", "pymatgen, Ewald sums of magnetic dipoles: 1 s on 4 vCPUs (AMD EPYC).", "Together these used 13 vCPU-minutes."]}}